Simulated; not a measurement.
{"formula": "NiRuSb4", "space_group": "P2/m", "property": "Mössbauer parameters", "of": {"nucleus": "121Sb"}, "method": {"name": "r²SCAN", "program": "dft", "known_error": "In our tests its isomer shifts missed 16 measured ones by 0.5 mm/s on average, and its quadrupole couplings missed 83 measured ones of various elements, three of them Sb's, by 10% in the median."}, "notes": ["The parameters are for atoms at rest. Velocities are for the γ ray of 37.13 keV. The coupling is eQVzz, for the ground level's tabulated quadrupole moment Q of −543 mb (Stone, IAEA, INDC(NDS)-0833, 2021). A site's number counts its element's sites in the structure's order.", "The hyperfine field rests on the calculated magnetic order, leaves out its orbital and dipolar parts, and isn't given as a value. At Sb in Pd₂MnSb it was 15% too large (Phys. Rev. C 13, OSTI 7362589).", "The isomer shift is against InSb, from the density at the nucleus by a straight line that is fitted to the measured shifts of 16 sites. In our tests that line put InSb itself at +0.47 mm/s, and not at zero. How well it ranks similar crystals hasn't been tested.", "Spin–orbit coupling is left out, which can move the gradients at and beside Sb. In our tests it moved some heavy elements' by next to nothing, and Bi's in Bi₂Se₃ by over half.", "The gradients are those of the magnetic state, whose order, uneven filling of the orbitals or slight distortion can give a site a gradient or an asymmetry that the structure's symmetry forbids.", "The remaining notes are on the crystal's structure and ground state.", "The magnetic orders were compared without spin–orbit coupling, which is strong on Ru, and can change which is lowest.", "r²SCAN can give a metal moments that are too large, or that the real one lacks, and can choose the wrong order."], "caution": "The crystal's structure or ground state is in some doubt; see the notes after the results.", "values": {"sites": {"Sb1": {"isomer_shift_mm_per_s": -0.26, "quadrupole_coupling_mm_per_s": 7.57, "Vzz_1e21_V_per_m2": -17.3, "asymmetry": 0.08, "Vzz_axis": "at 30° to its shortest bond (to Ni)", "contact_hyperfine_field_T": null}, "Sb2": {"isomer_shift_mm_per_s": -0.73, "quadrupole_coupling_mm_per_s": 10.04, "Vzz_1e21_V_per_m2": -22.9, "asymmetry": 0.37, "Vzz_axis": "towards a neighbouring Ru", "contact_hyperfine_field_T": null}}, "mean_isomer_shift_mm_per_s": -0.5}, "structure": {"cell": {"a": 5.707, "b": 3.45, "c": 6.533, "beta": 90.18}, "sites": [["Ni", "1a", 0, 0, 0], ["Ru", "1h", 0.5, 0.5, 0.5], ["Sb", "2m", 0.1895, 0, 0.6432], ["Sb", "2n", 0.2996, 0.5, 0.1365]], "relaxed_in": "r²SCAN", "starting_structure": "a calculated one from the Open Quantum Materials Database"}, "ground_state": {"method": "r²SCAN", "program": "dft", "energy_above_hull_meV_per_atom": 34, "magnetic_order": "antiferromagnetic", "kind_of_order_is_decided_in_this_method": false}, "notes_on_the_results": {"notes": ["At Sb1 the calculation gives a contact hyperfine field of size 7.1 T.", "At Sb2 the calculation gives a contact hyperfine field of size 2.0 T.", "By Löwdin's projections, Sb1's valence shell holds 1.67 s and 3.27 p electrons, of which the p orbital along the axis of Vzz holds 1.20 electrons, and the two across it 1.04 each on average; Sb2's valence shell holds 1.72 s and 3.31 p electrons, of which the p orbital along the axis of Vzz holds 1.22 electrons, and the two across it 1.04 each on average. These counts move charge from anions to cations, so they compare only between sites with like neighbours, and to about 0.03 electron. In our tests an imbalance of under 0.2 electron followed the gradient poorly. In a few test crystals an s electron was worth about −19 mm/s of shift, and a p electron +1.", "The remaining notes are on the crystal's structure and ground state.", "The magnetic order is undecided, since the lowest states are too close to rank with confidence."]}, "run_times": {"this_property": ["r²SCAN single point with electric field gradients, 2 runs (12 atoms, spin-polarised): 39 s (336 k-points) and 84 s (720 k-points) on 16 vCPUs (AMD EPYC).", "r²SCAN single point (12 atoms, 336 k-points, spin-polarised): 43 s on 16 vCPUs (AMD EPYC).", "Together these used 44 vCPU-minutes."]}}